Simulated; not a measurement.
{"formula": "Pd0.25Pt0.75Si", "space_group": "Pnma", "property": "random alloy", "of": {"alloy": "Pd1-xPtxSi", "x": 0.75}, "method": {"name": "r²SCAN on a special quasirandom cell of 64 atoms, at 0 K and without the entropy of mixing", "program": "The DFT code, and icet 4.0 for the arrangement", "known_error": "We have no test on such alloys, and in our tests on eight alloys of two metals, the mixing energy missed the measured or fitted one by 17 meV per atom on average, and by 48 in Cu–Au."}, "notes": ["Neither end member was found to have moments, and the cell was calculated without spin.", "The formation energy is relative to fcc Pt, fcc Pd (ferromagnetic in r²SCAN, unlike the real metal; the moments lower that metal by about 10 meV per Pd atom) and diamond Si."], "structure": {"cell": {"a": 5.599, "b": 3.577, "c": 5.99}, "sites": [[{"Pd": 0.25, "Pt": 0.75}, "4c", -0.0034, 0.25, 0.1933], ["Si", "4c", 0.1781, 0.25, 0.5803]], "relaxed_in": "r²SCAN", "starting_structure": "one between the relaxed PdSi and PtSi, both begun in the structure of PdSi, which is a measured one from the Crystallography Open Database"}, "values": {"mixing_energy_meV_per_atom": -6.3, "interaction_parameter_eV_per_shared_site": -0.067, "formation_energy_eV_per_atom": -0.651, "density_g_per_cm3": 11.13, "volume_Å3_per_atom": 15.0, "volume_above_vegards_law_percent": 0.0}, "ground_state": {"method": "r²SCAN", "program": "dft", "energy_above_hull_meV_per_atom": 1}, "notes_on_the_results": {"notes": ["Among measured and predicted phases the hull is of PtSi (Pnma) and PdPtSi2 (P2_1/m), and lies 7 meV per atom below the end members in this structure, from which the mixing energy is taken.", "The mixing energy takes the end members on the cell's own k-points, and would be −5.8 meV per atom with them on their usual meshes. In our tests on small cells of metals, the k-points left errors of up to 4 meV per atom in the mixing energy.", "The structure is the supercell's average, in PdSi's symmetry, and the atoms lie up to 0.07 Å from its sites. A learned potential took the relaxation's first steps, and DFT finished it.", "Another structure of this formula, one built by analogy with a form of PdPt₃Ge₄, in space group Pm, lies 1 meV per atom below the crystal, which counts as a tie, and has nearly the same volume."]}, "run_times": {"this_property": ["r²SCAN single point, 5 runs (8 atoms): from 6 s (280 k-points, light settings) to 14 s (90 k-points, spin-polarised) on 4 vCPUs, summing to 52 s.", "r²SCAN relaxation (8 atoms, 320 k-points, 6 steps): 20 s on 4 vCPUs (Intel Xeon Platinum 8488C).", "r²SCAN single point with band energies (8 atoms, 400 k-points, bands at 315 k-points): 14 s on 4 vCPUs (Intel Xeon 6975P-C).", "The learned potential PET-MAD, first guess at the structure, which DFT may not use (8 atoms): 11 s on 4 vCPUs (AMD EPYC).", "r²SCAN single point, 7 runs (8 atoms): from 7 s (72 k-points, spin-polarised) to 46 s (960 k-points) on 4 vCPUs (AMD EPYC), summing to 2.3 min.", "r²SCAN single point (64 atoms, 120 k-points): 3.8 min on 16 vCPUs (AMD EPYC).", "r²SCAN relaxation, 3 runs: from 9 s (8 atoms, 320 k-points, 6 steps) to 3.4 min (64 atoms, 48 k-points, 5 steps) on 16 vCPUs (AMD EPYC), summing to 3.7 min.", "r²SCAN single point with band energies (8 atoms, 400 k-points, bands at 307 k-points): 8 s on 16 vCPUs (AMD EPYC).", "The learned potential PET-MAD, relaxations of the shaken end members, with the choice of their supercell (64 atoms): 32 s on 4 vCPUs (AMD EPYC).", "icet and the learned potential PET-MAD, search for a special quasirandom structure, and its relaxation to start DFT from (64 atoms): 58 s on 4 vCPUs (AMD EPYC).", "Together these used 2.4 vCPU-hours.", "Its runs, timed or not, include those on its pure end members."]}}